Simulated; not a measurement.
{"material": "amorphous Si₅₈Al₄₂ oxide", "nominal_atomic_percent": {"Al": 15.05, "O": 64.16, "Si": 20.79}, "how_its_cells_were_made": "The learned potential PET-MAD-S 1.6 cooled 6 melts of about 101 atoms (starting temperature 3700 to 4300 K) at 82 to 95 K/ps, with its pressure corrected to DFT's, to 45% of their starting temperature, and then to 300 K in a few ps. VASP, in r²SCAN+rVV10 without spin, then relaxed each glass's atoms and volume at 0 K. Springs kept the hot anions from pairing. So fast a quench leaves more disorder than a real glass has, and the composition may really crystallise or unmix.", "cells": 6, "density": {"method": "The volume that VASP's r²SCAN+rVV10 gave after the learned potential's quench.", "known_error": "It was 4% from the measured density (root mean square) in 45 oxide glasses and dense films.", "g_per_cm3": 2.41}, "thermal_conductivity": {"method": "Calculated by the harmonic theory of Allen and Feldman, in r²SCAN+rVV10 without spin, by our plane-wave PAW DFT code. That relaxed each cell's atoms again at its volume, to 0.003 eV/Å, and found its force constants by perturbation theory, at 500 eV and Γ. They were interpolated to 4×4×4 wavevectors, with the long-ranged forces of the Born charges. A mode's diffusivity sums its couplings to the others by the heat flux, and we gave that sum's delta function a Gaussian's standard deviation of 1.4 to 1.5 meV, which is four spacings of the lower half of the modes. The modes have Bose–Einstein statistics, and the structure is frozen at every temperature. Anharmonicity, the long free paths of sound waves, any electrons' heat and a film's interfaces are left out.", "known_error": "It usually reads low, and it failed its check on films. For about 55 bulk oxide glasses at room temperature, it gave a median 0.8 of the measured value, and 0.65 to 1.1 for eight in ten. About a quarter of those were measured as diffusivities, which we multiplied by our own heat capacities. For 19 oxide and nitride films the median was 0.8 too, but that range was 0.5 to 1.6, and it predicted the changes between one laboratory's films no better than assuming none. In–Zn and In–Ga–Zn oxides read 0.45 to 0.75, and no oxide of Hf or Zr could be checked. Other temperatures are nearly unchecked, and the cold values can be much lower still, as Si₃N₄'s was at 100 K.", "numerical_tests": "In tests on three to fourteen oxide cells each, other k-points, a higher cutoff or HSE06 moved the value at 300 K by under 2%. Twice the atoms moved Al₂O₃'s by 2%, and SiO₂'s by −1 ± 8%. VASP's force constants, with our own sum, agreed within 3% in two cells.", "at_300_k_w_per_m_k": 0.94, "its_standard_error_over_the_cells": 0.02, "by_cell_at_300_k_w_per_m_k": {"1": 0.967, "2": 0.972, "3": 0.907, "4": 0.9, "5": 0.897, "6": 0.995}, "thermal_diffusivity_at_300_k_mm2_per_s": 0.514, "by_temperature_w_per_m_k": {"100 K": 0.443, "150 K": 0.632, "200 K": 0.767, "250 K": 0.866, "300 K": 0.94, "400 K": 1.04, "500 K": 1.1, "600 K": 1.14}}, "minimum_thermal_conductivity": {"method": "Cahill and Pohl's formula, for comparison, with the speeds of sound from Voigt's averages of VASP's r²SCAN+rVV10 elastic constants. For those a learned potential proposed how the ions follow a strain.", "known_error": "For about 75 oxides and nitrides, the value at 300 K was a median 1.0 times the measured one, and 0.7 to 1.6 for eight in ten. Such cells' Young's moduli average about a fifth under the measured ones, so the speeds are probably a tenth low.", "longitudinal_and_transverse_speeds_km_per_s": [6.23, 3.69], "at_300_k_w_per_m_k": 1.1, "at_high_temperature_w_per_m_k": 1.3}, "thermodynamics": {"method": "Our harmonic sums over the same r²SCAN+rVV10 modes of our DFT code, at constant volume.", "known_error": "They weren't checked against measurements. They leave out anharmonicity, expansion, the glass transition and the configurational entropy.", "heat_capacity_j_per_g_k": {"100 K": 0.26, "150 K": 0.418, "200 K": 0.552, "250 K": 0.664, "300 K": 0.757, "400 K": 0.895, "500 K": 0.987, "600 K": 1.05}, "vibrational_entropy_at_300_k_j_per_k_and_mole_of_atoms": 14.1, "zero_point_energy_mev_per_atom": 99.3}, "vibrations": {"method": "Our sums over the same harmonic r²SCAN+rVV10 modes and Allen–Feldman diffusivities of our DFT code, with the cells pooled. A participation ratio is 1 where all atoms share a mode's energy equally.", "known_error": "They weren't checked against measurements. In four cells of various glasses, VASP's wavenumbers agreed within about 5 cm⁻¹ (root mean square). So small a cell describes the lowest band poorly, and overstates a localised mode's participation ratio.", "columns": ["per cent of the modes", "their mean diffusivity in mm²/s", "per cent of the conductivity at 300 K", "their mean participation ratio at Γ", "per cent of the infrared intensity at Γ, by the Born charges of every cell"], "by_wavenumber_per_cm": {"0 to 100": [5.1, 0.945, 15.2, 0.46, 0.2], "100 to 200": [11.9, 0.739, 26.7, 0.49, 0.7], "200 to 300": [13.0, 0.589, 21.6, 0.48, 2.2], "300 to 400": [13.3, 0.457, 15.5, 0.47, 5.3], "400 to 500": [10.9, 0.341, 8.2, 0.45, 9.7], "500 to 600": [7.5, 0.304, 4.2, 0.35, 6.4], "600 to 700": [7.0, 0.345, 3.6, 0.35, 7.4], "700 to 800": [8.1, 0.268, 2.6, 0.29, 9.5], "800 to 900": [5.3, 0.177, 0.9, 0.18, 10.0], "900 to 1000": [3.3, 0.086, 0.2, 0.08, 8.9], "1000 to 1100": [7.2, 0.161, 0.6, 0.16, 24.4], "1100 to 1200": [5.7, 0.275, 0.6, 0.15, 12.9], "1200 to 1300": [1.5, 0.179, 0.1, 0.06, 2.3]}}, "dielectric_response": {"method": "Perturbation theory in r²SCAN+rVV10 by our DFT code, on a shifted 2×2×2 mesh, with the ions' part from the harmonic modes at Γ. One soft mode can dominate that part in a cell, so these are medians over every cell.", "known_error": "These weren't themselves checked against measurements. In 356 oxide cells both constants were a median 2% above those of a method in VASP, whose static constant erred by about 25% against measured oxides. That one was 1.6 to 1.8 times too high for five of nine films with much La or Zr, and only 0.4 to 0.6 of the four highest measured constants, those of Nb₂O₅, SrTa₂O₆, LaLuO₃ and a bismuth borate.", "electronic_dielectric_constant": 2.3, "static_dielectric_constant": 4.94, "mean_born_charges_e": {"Al": 2.65, "O": -1.65, "Si": 3.17}}, "run_times": ["r²SCAN+rVV10 relaxation, perturbation theory with a field and Allen–Feldman sums in our DFT code, 6 runs (98 to 103 atoms): 357 to 511 s each on 16 vCPUs (AMD EPYC)."]}